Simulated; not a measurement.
{"formula": "Ge2P2S6", "space_group": "Pc", "property": "point defect", "of": {"defect": "As on S's site", "site": ["S", "2a", 0.2018, 0.0715, 0.3388]}, "method": {"name": "r²SCAN+rVV10 supercell at one k-point, searched from several starting structures in PBEsol, corrected for its size, and set against HSE06's band edges", "program": "VASP 6.6.1, with our DFT code for the band edges and the permittivity, and pydefect 0.10.1 for the correction", "known_error": "Twenty-four acceptors' levels were 0.26 eV from measured ones on average, and mostly too deep, and localised holes were up to 0.8 eV too deep; formation energies were 0.5 eV off for Schottky and Frenkel pairs, nearly all in halides, and a like calculation of neutral oxygen vacancies was 0.8 eV off."}, "notes": ["The remaining notes are on the crystal's structure and ground state.", "The gap in r²SCAN+rVV10 is typically 20 to 30% too narrow, by our tests."], "caution": "Some of these results are doubtful; see the notes after them.", "structure": {"cell": {"a": 6.398, "b": 7.442, "c": 11.456, "beta": 123.29}, "sites": [["Ge", "2a", 0, 0.0947, 0], ["Ge", "2a", 0.4294, 0.3554, 0.4645], ["P", "2a", 0.8321, 0.1365, 0.2346], ["P", "2a", 0.8292, 0.3556, 0.3659], ["S", "2a", 0.0524, 0.4567, 0.8591], ["S", "2a", 0.2018, 0.0715, 0.3388], ["S", "2a", 0.4757, 0.4519, 0.276], ["S", "2a", 0.649, 0.0689, 0.7574], ["S", "2a", 0.6759, 0.2262, 0.0384], ["S", "2a", 0.9667, 0.2328, 0.5529]], "relaxed_in": "r²SCAN+rVV10", "starting_structure": "a guess, made by putting other elements into another crystal's structure, and relaxing or resizing it with learned potentials"}, "values": {"host_band_gap_eV": 2.89, "stable_charges": [2, 1, 0, -1], "transition_levels": [{"charges": "+2/+1", "above_valence_band_eV": 0.28, "below_conduction_band_eV": 2.61}, {"charges": "+1/0", "above_valence_band_eV": null, "below_conduction_band_eV": null}, {"charges": "0/-1", "above_valence_band_eV": 1.01, "below_conduction_band_eV": 1.88, "kind": "hole localised at the defect"}], "formation_energy_with_fermi_level_at_valence_band_top_eV": {"+3": 0.65, "+2": 0.15, "+1": 0.43, "0": 1.12, "-1": 2.13}, "formation_energy_with_fermi_level_in_mid_gap_eV": 0.69, "growth_for_these_energies": {"favours_the_defect": "most", "chemical_potentials_from_elements_at_0_K_eV": {"As": -0.01, "S": -0.36}, "in_equilibrium_with": ["the phases into which the crystal would decompose, in its place", "elemental P", "solid PS (structure by analogy)", "solid As₂P₂S₇ from the Materials Project"]}, "unpaired_electrons": {"+2": 1, "+1": 0, "0": 1, "-1": 0}}, "ground_state": {"method": "r²SCAN+rVV10", "program": "our DFT code", "energy_above_hull_meV_per_atom": 19, "magnetic_order": "none"}, "notes_on_the_results": {"notes": ["Charges from +3 to −1 were calculated, in a supercell of 60 atoms whose images lie 9.8 Å apart. There, at one mean-value k-point, away from Γ, VASP relaxed 18 defect structures with PBEsol, and then, with r²SCAN+rVV10, the best at each charge that the defect held. A relaxation stops, often at its first step in the second functional, once it is predicted to gain under 4 meV more in the first or 8 meV in the second, and that gain is counted. One that runs out of steps may have up to 50 meV left. The size correction (after Kumagai and Oba) uses a static permittivity of 9 to 21 by axis. Of three sites it is on the one that is lowest at a charge of −1, by 0.20 and 0.36 eV in PBEsol. Its other charges were started only there, and on another site its levels may differ. Of the six sites that S has, only three were calculated.", "Aligned by the mean electrostatic potential, HSE06's valence-band top lies 0.27 eV below r²SCAN+rVV10's, and its conduction-band bottom 0.27 eV above r²SCAN+rVV10's, whose gap is 2.35 eV with the supercell's settings. Unless it is said below, a deep level stays put while those edges move, so its depth changes by that edge's shift.", "The level (+1/0) isn't settled, since if the localised hole comes out too deep, it comes out too near the valence band. The crossing (+1/−1) doesn't depend on that, and lies 0.85 eV above the valence-band top. At the level (0/−1) the hole is localised on and around one As (one with 2 Ge and 1 P neighbours). Its energy is taken from the orbital that it empties, in the distorted cell with that orbital filled, since r²SCAN would spread it out, and moves with the valence-band top from r²SCAN to HSE06. In our tests holes that spread this far over their neighbours came out 0.2 to 0.3 eV too deep in a cell of the usual size.", "At a charge of −1, it has 1 P at 2.23 Å and 2 Ge at 2.61 to 2.64 Å, where S had 1 P at 2.04 Å and 1 Ge at 2.52 Å. At a charge of +1, it has 1 P at 2.33 Å, 1 S at 2.39 Å and 1 Ge at 2.60 Å, where S had 1 P at 2.04 Å and 1 Ge at 2.52 Å, and lies 0.8 Å off the site. At a charge of +2, with one unpaired electron and 50% of the atoms' spin on one As and one Ge, it has 1 S at 2.30 Å, 1 P at 2.42 Å and 1 Ge at 2.72 Å, where S had 1 P at 2.04 Å and 1 Ge at 2.52 Å, and lies 1.1 Å off the site, and one Ge atom has moved 1.3 Å off its site. At a charge of 0 the defect has the localised hole. 31% of its orbital is on one As, with 23% on one Ge and 16% on one S, up to 5.3 Å away. The As's bond to P, of 2.23 Å, lengthens by 0.04 Å, and its 2 bonds to Ge, of 2.61 to 2.64 Å, lengthen by between 0.04 and 0.11 Å.", "At a charge of +3 it or the atoms near it can rearrange, but the best such structure that was found misses being stable by 0.50 eV where it comes nearest: it has 2 S at 2.28 to 2.74 Å and 1 P at 2.38 Å, where S had 1 P at 2.04 Å, and lies 1.0 Å off the site, and one S atom has moved 2.2 Å towards the defect's site.", "These energies put the crystal 19 meV per atom above its competing phases of other formulas, which is within the functional's error, so it is taken as level with them, which narrows the chemical potentials' range or fixes them.", "The following capture's numbers are only for information, and aren't settled, since the carrier is loosely trapped, and in GaN such a one's emission came out 0.8 eV too low. At a charge of 0 the defect can capture an electron from the conduction-band bottom, which frees 1.88 eV. The atoms then move, by 4.1 amu^½ Å in mass-weighted distance, and give 0.50 eV to phonons, so the emission peaks at 1.38 eV. Of that relaxation, 0.15 eV is the correction for the cell's size, mostly for the ions' polarisation beyond it. The motion and its forces are only those within the cell. By the forces that set off that motion, the phonons' mean energy is 33 meV, and so the Huang–Rhys factor is 15. That makes the band 0.30 eV wide at half its height in the cold, and 0.40 eV at 300 K. The two states' parabolas cross 0.94 eV up, which is the classical barrier to capture without light. Any error in HSE06's gap passes into these energies.", "That near the valence-band top, and at so high a charge, (+2/+1) may not lie in the gap at all, given the error of the correction for the cell's size.", "By this method a hole also traps itself in the perfect crystal, by perhaps 0.23 eV, so no more than the rest of its depth binds it to the defect.", "These numbers aren't settled, and are only for information. Counted from the valence-band top, the runs put the level (+1/0) at 0.69 eV.", "With the Fermi level less than 0.76 eV below the conduction-band bottom its energy is below zero, so it would form until it had pushed the Fermi level back.", "By this method, the last hole at a charge of +2 is bound hardly more deeply, if at all, than one that traps itself in the perfect crystal, which gains perhaps 0.23 eV with its self-interaction avoided. So it may belong or pass to the host, and that charge may not be stable. The charge 0 is stable by only 0.16 eV, which is within this method's error, so it may not be stable at all. Only the nearest neighbours are listed, so longer bonds may be left out. HSE06 often makes so wide a gap too narrow, by a few tenths of an eV or, in the widest, by over 2 eV, so levels may lie further from one edge or both than is given, and one just inside the true gap may be missed. The edges' error also passes into the formation energies of charged states, and of those with a shallow or localised carrier."]}, "run_times": {"this_property": ["Our DFT code, r²SCAN single point (20 atoms, 24 k-points): 17 s on 4 vCPUs (AMD EPYC).", "Our DFT code, r²SCAN single point (20 atoms, 90 k-points): 13 s on 16 vCPUs (AMD EPYC).", "Our DFT code, r²SCAN single point with band energies, 2 runs (20 atoms, 24 k-points): 14 s (bands at 33 k-points) and 28 s (bands at 75 k-points) on 16 vCPUs (AMD EPYC).", "Our DFT code, r²SCAN single point with band energies (20 atoms, 24 k-points, bands at 9 k-points): 22 s on 4 vCPUs (AMD EPYC).", "Our DFT code, HSE06 single point with band energies (20 atoms, 24 k-points, bands at 3 k-points): 5.4 min on 16 vCPUs (AMD EPYC).", "Our DFT code, r²SCAN single point with band energies (20 atoms, 54 k-points, bands at 4 k-points): 7 s on 16 vCPUs (AMD EPYC).", "Our DFT code, r²SCAN DFPT Γ-point phonons, permittivity and Born charges with their ground state (20 atoms, 36 k-points, further k-points of its own for the field's response): 91 s on 16 vCPUs (AMD EPYC).", "pydefect, finite-size charge corrections, 48 runs: 2 to 5 s each on 4 vCPUs, summing to 2.8 min.", "Its runs, timed or not, include those on the perfect crystal, and any on an element, but not those behind its hull of competing phases."]}}